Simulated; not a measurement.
{"formula": "Ti4N5", "space_group": "I4/m", "property": "phonon-limited electrical resistivity", "method": {"name": "Harmonic phonons and their coupling to the electrons by linear response in r²SCAN, without spin–orbit coupling, and then the Boltzmann equation, whose result our own script scales to the converged plasma energy", "program": "dft", "known_error": "In our tests it gave 0.35 to 1.6 times the measured resistivities of 37 compounds, and typically 0.85 times."}, "notes": ["The mesh of phonons stands for a supercell 12 Å wide. The electrons' smearing of 0.4 eV, with which the phonons were calculated, can hide a weak charge-density wave. For the sums over the Fermi surface, the phonons and their coupling were interpolated onto a much denser mesh.", "The resistivity that is given without an axis is the inverse of the conductivity's mean over directions, the mean free path is a mean too, and the plasma energy a root mean square.", "In our tests on 20 superconductors, λ in r²SCAN was typically 1.5 times the value inferred from experiment."], "caution": "Some of these results are doubtful; see the notes after them.", "structure": {"cell": {"a": 6.655, "c": 4.133}, "sites": [["Ti", "8h", 0.1035, 0.2893, 0], ["N", "2a", 0, 0, 0], ["N", "8h", 0.1857, 0.6088, 0]], "relaxed_in": "r²SCAN", "starting_structure": "a calculated one from the Alexandria database"}, "values": {"resistivity_300K_microohm_cm": 76, "resistivity_by_axis_300K_microohm_cm": {"a": 85, "c": 64}, "resistivity_rise_300K_percent_per_K": 0.41, "resistivity_77K_microohm_cm": 10, "resistivity_of_8nm_wire_along_best_of_three_axes_300K_microohm_cm": 80, "current_weighted_mean_free_path_300K_nm": 2.9, "drude_lifetime_300K_fs": 5.1, "electronic_thermal_conductivity_by_wiedemann_franz_300K_W_per_m_K": 9.6, "plasma_energy_eV": 3.6, "plasma_energy_by_axis_eV": {"a": 3.4, "c": 3.8}, "root_mean_square_fermi_speed_1e6_m_per_s": 0.47, "states_of_both_spins_at_fermi_level_per_eV_per_atom": 0.22, "electron_phonon_coupling_lambda": 1.01, "transport_electron_phonon_coupling": 1.06, "phonon_energy_below_which_half_of_the_transport_coupling_lies_meV": 18, "phonon_energy_below_which_half_of_the_resistivity_at_77K_lies_meV": 12}, "ground_state": {"method": "r²SCAN", "program": "dft", "energy_above_hull_meV_per_atom": 43, "magnetic_order": "none"}, "notes_on_the_results": {"notes": ["In μΩ cm, the resistivity is 1207 times the transport coupling, λ_tr, over the square of the plasma energy in eV, times 0.88 for how fully 300 K excites the phonons, and times 0.87 for the rest: the current favours the states that scatter least, and the bands change within kT of the Fermi level. The rise with temperature and the value at 77 K are by Ziman's formula, which at 77 K lay 10 to 80% above the full Boltzmann equation in our tests.", "The mean free path is so short that a real crystal's resistivity would begin to saturate, below the value given. The wire is a square one along c, the best of three directions at right angles, whose walls scatter every electron diffusely. Wires in other directions may differ: in our two tests on cubic metals, they gave up to 7% more in NiAl, and about twice as much in ReO₃.", "The mean free path isn't scaled to the converged plasma energy, and its convergence with the mesh for the Fermi surface wasn't checked. With an eighth of the points on the mesh for the Fermi surface, the resistivity comes out 3% lower, and changes by up to 3% along single directions, and the wire's differs by 1%. The full mesh's density of states is within 3% of the converged one. The phonons' own mesh wasn't refined. The phonons were calculated directly at none of the wavevectors that would double the primitive cell, so an instability there could be missed."]}, "run_times": {"this_property": ["r²SCAN single point, 2 runs (9 atoms): 6 s (96 k-points) and 8 s (1,215 k-points) on 4 vCPUs (Intel Xeon).", "r²SCAN relaxation (9 atoms, 384 k-points, 2 steps): 15 s on 4 vCPUs (Intel Xeon Platinum 8175M).", "r²SCAN DFPT electron–phonon coupling with its ground state, Boltzmann resistivity and Eliashberg equations (9 atoms, 9×9×9 k-mesh, 3×3×3 q-mesh, 20×20×20 fine k- and q-mesh): 31 min on 60 vCPUs (AMD EPYC).", "Together these used 31 vCPU-hours."]}}